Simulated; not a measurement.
{"formula": "LiTaSeS", "space_group": "P6_3mc", "property": "effective masses", "method": {"name": "r²SCAN without spin–orbit coupling or phonons, as the bare bands' conductivity masses, averaged over each edge's carriers at 300 K", "program": "The DFT code and BoltzTraP2 26.3.1", "known_error": "In our tests against HSE06 with spin–orbit coupling, r²SCAN's mean masses were 8% off for the electrons of 12 semiconductors and 13% off for the holes of nine, which were mostly too light."}, "notes": ["A carrier's mass is the harmonic mean over directions.", "The distance to the next band is the least at one k-point, among the states within 0.1 eV of the edge.", "Spin–orbit coupling on its heavy atoms can change the masses markedly.", "Coordinates of k are in the reciprocal axes of the conventional cell."], "values": {"electron_mass_mₑ": 0.53, "electron_masses_by_direction_mₑ": {"in the ab plane": 0.62, "along c": 0.41}, "electron_density_of_states_mass_mₑ": 1.7, "effective_density_of_conduction_states_at_300_K_per_cm3": 5.7e+19, "conduction_bottom_at": "near k = (0.17, 0.17, 0)", "distance_to_the_next_conduction_band_eV": 0.56, "hole_mass_mₑ": 0.62, "hole_masses_by_direction_mₑ": {"in the ab plane": 0.62, "along c": 0.61}, "hole_density_of_states_mass_mₑ": 0.62, "effective_density_of_valence_states_at_300_K_per_cm3": 1.2e+19, "valence_top_at": "Γ", "distance_to_the_next_valence_band_eV": 0.63}, "structure": {"cell": {"a": 3.42, "c": 13.295}, "sites": [["Li", "2a", 0, 0, 0], ["Ta", "2a", 0, 0, 0.2359], ["Se", "2b", "1/3", "2/3", 0.3631], ["S", "2b", "1/3", "2/3", 0.1198]], "relaxed_in": "r²SCAN", "starting_structure": "a calculated one from the Open Quantum Materials Database"}, "ground_state": {"method": "r²SCAN", "program": "dft", "energy_above_hull_meV_per_atom": 8, "magnetic_order": "none"}, "notes_on_the_results": {"notes": ["The remaining notes are on the crystal's structure and ground state.", "At its size, the gap in r²SCAN is typically 20 to 40% too narrow, by our tests, and can be under half the real one."]}, "run_times": {"this_property": ["r²SCAN single point with band energies, 5 runs (8 atoms, 243 k-points): from 5 s (bands at 10 k-points) to 12 s (bands at 186 k-points) on 4 vCPUs (AMD EPYC), summing to 42 s.", "r²SCAN single point with band energies, 2 runs (8 atoms, 243 k-points, bands at 320 k-points): 5 to 6 s each on 16 vCPUs (AMD EPYC).", "BoltzTraP2, band interpolation and Boltzmann transport (8 atoms, 4 bands, 378 irreducible k-points): 46 s on 4 vCPUs (Intel Xeon).", "Together these used 8.8 vCPU-minutes."]}}